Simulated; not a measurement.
{"formula": "Ge8Te7Se", "space_group": "R3m", "property": "surface energy and band edges", "of": {"face": "(0 1 -1 5)", "terminations": ["3 Te, with Se at 0.11 Å beneath it as cut", "4 Ge, with 4 Te at 0.62 Å beneath it as cut"]}, "method": {"name": "r²SCAN+rVV10 on a slab", "program": "dft"}, "notes": ["The cut breaks 13.8 Ge–Te (2.79 to 3.22 Å) bonds per nm², besides 2.6 Ge–Se (3.30 Å) and 0.9 Ge–Te (3.33 Å) contacts, for the two new faces together.", "The slab's two sides differ, so its energy and stress are their means, and any pair of numbers is in the order of the terminations.", "The slab is bare and stoichiometric. A learned potential (PET-OMat) chose its cut.", "The values leave out spin–orbit coupling."], "caution": "Some of these results are doubtful; see the notes after them.", "values": {"mean_surface_energy_J_per_m2": null, "ionisation_energy_eV": null, "electron_affinity_eV": null}, "structure": {"cell": {"a": 8.284, "c": 21.624}, "sites": [["Ge", "3a", 0, 0, 0], ["Ge", "3a", 0, 0, 0.4993], ["Ge", "9b", 0.1585, 0.8415, 0.8318], ["Ge", "9b", 0.1654, 0.8346, 0.334], ["Te", "3a", 0, 0, 0.2663], ["Te", "9b", 0.1665, 0.8335, 0.0991], ["Te", "9b", 0.1666, 0.8334, 0.5991], ["Se", "3a", 0, 0, 0.7716]], "relaxed_in": "r²SCAN+rVV10", "starting_structure": "an ordered model of a disordered alloy, made by putting other elements into a structure from the Materials Project or the Crystallography Open Database and relaxing it with the learned potential PET-OMat", "slab": {"atoms": 80, "thickness_A": 18.5, "surface_cell": {"a": 8.28, "b": 14.56, "gamma": 73.5}}}, "ground_state": {"method": "r²SCAN+rVV10", "program": "dft", "energy_above_hull_meV_per_atom": 37, "magnetic_order": "none"}, "notes_on_the_results": {"notes": ["As cut, the slab has an electric field inside, from a polar cut or from charge that passes between its sides, and it wasn't relaxed. Another termination of this face needn't have one. Such a field tilts a slab's levels, and makes its energy depend on its thickness. So its figures are unreliable, and none is given as a value.", "The remaining notes are on the crystal's structure and ground state.", "In r²SCAN+rVV10, a gap as narrow as this crystal's is often half the real one, or less."], "on_the_method": {"known_error": "None applies, since it gives no value."}}, "run_times": {"this_property": ["The learned potential PET-OMat, first guess at the structure, which DFT may not use (16 atoms): 11 s on 4 vCPUs (Intel Xeon).", "The learned potential PET-OMat, screening and relaxations of candidate slabs, 6 runs (at most 128 atoms): from 51 s (1 face) to 4.7 min (12 faces) on 16 vCPUs, summing to 10 min.", "r²SCAN+rVV10 single point, 27 runs: from 20 s (48 atoms, 4 k-points, cell with vacuum) to 6.2 min (80 atoms, 35 k-points, cell with vacuum) on 16 vCPUs (AMD EPYC), summing to 39 min.", "r²SCAN+rVV10 single point, 7 runs (16 atoms): from 35 s (80 k-points) to 3.5 min (441 k-points) on 4 vCPUs, summing to 9.7 min.", "r²SCAN+rVV10 relaxation in a fixed cell, 3 runs (6 k-points, cell with vacuum): from 55 s (48 atoms, 5 steps) to 2.5 min (80 atoms, 6 steps) on 16 vCPUs (AMD EPYC), summing to 5.5 min.", "r²SCAN+rVV10 relaxation in a fixed cell (48 atoms, 6 k-points, cell with vacuum, 5 steps): 5 s on one H100 GPU.", "r²SCAN+rVV10 single point with band energies, 2 runs (80 atoms, 12 k-points, bands at 17 k-points, cell with vacuum): 4.4 to 4.5 min each on 16 vCPUs (AMD EPYC).", "r²SCAN+rVV10 single point with band energies, 2 runs (16 atoms, bands at 1 k-point): 18 s (50 k-points) and 22 s (4×4×4 k-mesh) on 4 vCPUs (AMD EPYC).", "HSE06 single point with band energies (16 atoms, 50 k-points, bands at 3 k-points): 1.8 min on 16 vCPUs (AMD EPYC).", "HSE06 single point, 2 runs (48 atoms, 4 k-points, cell with vacuum): 31 to 33 min each on 32 vCPUs (AMD EPYC).", "Together these used 52 vCPU-hours and 5 s of an H100.", "These runs were for 12 cuts of its faces together."]}}